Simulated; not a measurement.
{"what": "The passage of one Cr atom through monolayer 1H-WSe₂ with two Se vacancies, one in each face and as close as they can be.", "series": ["Metals through monolayer 1H-WSe₂ with two Se vacancies, one in each face and as close as they can be (the metal changes)", "Cr through openings in monolayer 1H-WSe₂ (the opening changes)", "Cr through sheets with two chalcogen vacancies, one in each face and as close as they can be (the sheet changes)"], "method": "Plane-wave PAW DFT in our DFT code, with a smooth cutoff about 480 eV, Gaussian smearing of 0.01 eV, a dipole correction and a search for lower electronic states at each minimum and top. Structures, and every value that names no other method, are from r²SCAN+rVV10 on Γ alone, at its own lattice constant. The values of HSE06+rVV10, rev-vdW-DF2, RPBE are single points at those structures, and not their own minima or saddles. HSE06's rVV10 has our DFT code's own fitted damping. RPBE has no dispersion. Each value under energies includes the change that r²SCAN+rVV10 gave on a Γ-centred 3×3 k-mesh. The periodic cell is neutral, with one guest, and the sheet free-standing, with no substrate, metal film or field. Energies are static, with no zero-point or thermal terms, and with collinear spin and no spin–orbit coupling.", "search": "The learned potential PET-MAD-S 1.6 proposed the structures: it dropped the atom on up to ten spots of each face (or of one, where they're alike) and put it at 16 random places in the sheet, all within 2.5 Å of the defect's middle, and relaxed 14 ways through, of which 1 had its minima relaxed in DFT. The minima and tops given here were then relaxed in r²SCAN+rVV10, with every atom free and the cell fixed, the tops by a climbing elastic band. The atom was also dropped into the widest channel, and straight over the potential's best landing, in r²SCAN+rVV10 itself. The path is the lowest over all those hops, which may be joined through copies by symmetry. Hops that looked far lower than the highest weren't climbed. No path was tried on which the atom stays behind in place of one of the sheet's, so a lower route may exist. The landings and the path were chosen on the coarser k-mesh. In choosing the deepest minimum, one more within 0.15 eV of the lowest was also compared on the finer one.", "lab_check": "The barriers are unchecked, as we found no measured one for a metal's passage through a known opening. Against related measurements, mostly on supported sheets or bulk crystals, r²SCAN+rVV10 missed two of our marks. Taking a top under the free atom's energy plus 0.3 eV as passable, it gave 4 of 5 reported outcomes (3 of them inferred with DFT's help), but not the only one that was blocked, Au at bilayer silica. For K on graphene it gave a binding 46% (0.46 eV) stronger, and a height just over 7% lower, than those on graphite, against marks of 25% and 7%. It met our marks on 6 bond lengths in graphene's holes (1.2% off on average; 4 are EXAFS fits of N-doped carbon powders) and on adatoms' sites and magnetism (5 of 6 right, but not Co's site).", "known_errors": "The search can miss a lower path or minimum. A second one, with other random starts and twice the effort, moved 5 of 58 random cases' barriers by over 0.1 eV: one down by 0.4 eV (53%), and four up by 8 to 14%. Another learned potential led DFT to a barrier over 0.1 eV lower in 2 of 27 (by 4 to 5%), and to such a deeper minimum in 1 of 28 (by 7% of its binding). Cells about twice as large moved 10 barriers by 0.05 eV on average (1.5% of their mean, but 45% of the smallest), and their binding energies by up to 7%, though the cases that depend most on the k-mesh weren't among them. In 4 cases VASP, on the same structures, differed by up to 0.02 eV in the barrier (at most 8%) and up to 0.13 eV in the binding energy (29% of that one).", "definitions": "A minimum counts if the guest has pulled none of the sheet's atoms from its place and lies within 3.3 Å of the defect's axis, or else only where no other was found. A landing is the lowest such one that an atom dropped from that side relaxed into, which can lie within the sheet, or at which the proposed paths stopped at over 2.2 Å from the middle on that side, if the way from there has the same top. A barrier is the path's top over that landing, so it leaves out the energy to get away again afterwards. The binding energy is the free atom's and the empty sheet's, less that of the deepest minimum that counts, which needn't lie on the path. A height is over the sheet's middle plane, as that lies about the atom. The solid metal is antiferromagnetic bcc Cr.", "doubts": ["Some of these results are doubtful; see the notes after them."], "empty_sheet": {"cell": "W27Se52", "unstrained_lattice_constant_A": 3.299, "faces_are_alike": true, "widest_straight_channel_radius_to_the_nuclei_A": 1.79, "cell_moment_muB": {"r²SCAN+rVV10": 0.0, "HSE06+rVV10": 0.0, "rev-vdW-DF2": 0.0, "RPBE": 0.0}, "highest_filled_and_lowest_empty_level_from_the_upper_vacuum_eV": {"r²SCAN+rVV10": [-5.39, -4.09], "HSE06+rVV10": [-5.62, -3.93]}, "about": "This is the lowest form that was found from starts near the plain cut. One whose atoms have hopped to other sites could be lower.", "largest_move_as_the_opening_relaxed_A": 0.29}, "free_atom_moment_muB": {"r²SCAN+rVV10": 6.0, "HSE06+rVV10": 6.0, "rev-vdW-DF2": 6.0, "RPBE": 6.0}, "outcome": "In r²SCAN+rVV10 the cell's moment is 4 μB at the upper landing and 2 at the top, so the barrier assumes that the spin changes freely on the way.", "energies": {"barrier_from_above_eV": {"r²SCAN+rVV10": 2.42, "HSE06+rVV10": 3.18, "rev-vdW-DF2": 1.62, "RPBE": 2.06}, "binding_energy_eV": {"r²SCAN+rVV10": 2.33, "HSE06+rVV10": 2.38, "rev-vdW-DF2": 2.35, "RPBE": 1.77}, "top_over_the_free_atom_eV": {"r²SCAN+rVV10": 0.1, "HSE06+rVV10": 0.8, "rev-vdW-DF2": -0.73, "RPBE": 0.29}, "deepest_minimum_over_the_solid_metal_eV": {"r²SCAN+rVV10": 1.42}, "top_over_the_solid_metal_eV": {"r²SCAN+rVV10": 3.84}, "deepest_minimum_over_an_adatom_on_the_perfect_sheet_eV": {"r²SCAN+rVV10": -1.44, "HSE06+rVV10": -1.63, "rev-vdW-DF2": -1.46, "RPBE": -1.36}, "top_over_an_adatom_on_the_perfect_sheet_eV": {"r²SCAN+rVV10": 0.98, "HSE06+rVV10": 1.55, "rev-vdW-DF2": 0.16, "RPBE": 0.69}}, "agreement": {"barrier_from_above": "The 4 functionals span 1.56 eV (64% of r²SCAN+rVV10's value), and agree on the sign.", "binding_energy": "The 4 functionals span 0.61 eV (26% of r²SCAN+rVV10's value), and agree on the sign.", "top_over_the_free_atom": "The 4 functionals span 1.53 eV (1530% of r²SCAN+rVV10's value), and differ in sign."}, "rates": {"about": "log₁₀ of the passages a second of an atom at the upper landing, by Arrhenius's law with an assumed, and not calculated, attempt frequency of 10¹³ per second. It leaves out getting away on the far side, and the atom's leaving by easier ways.", "at_100_C": {"r²SCAN+rVV10": -19.7, "HSE06+rVV10": -29.9, "rev-vdW-DF2": -8.9, "RPBE": -14.8, "spread_in_decades": 21.1}, "at_400_C": {"r²SCAN+rVV10": -5.1, "HSE06+rVV10": -10.8, "rev-vdW-DF2": 0.9, "RPBE": -2.4, "spread_in_decades": 11.7}}, "landing_from_above": {"height_A": 2.18, "nearest_neighbours_A": {"W": [2.71, 2.77, 2.79]}, "guest_hirshfeld_moment_muB": 4.14, "guest_bader_charge_e": 0.69, "largest_move_of_a_sheet_atom_A": 0.13, "cell_moment_muB": {"r²SCAN+rVV10": 4.0, "HSE06+rVV10": 4.0, "rev-vdW-DF2": 4.0, "RPBE": 4.0}, "highest_filled_and_lowest_empty_level_from_the_upper_vacuum_eV": {"r²SCAN+rVV10": [-4.6, -3.89], "HSE06+rVV10": [-4.83, -3.71]}}, "top_of_the_path": {"height_A": 0.41, "nearest_neighbours_A": {"W": [2.19, 2.19, 2.65, 2.78], "Se": [2.66, 2.66]}, "guest_hirshfeld_moment_muB": 1.66, "guest_bader_charge_e": 0.27, "sheet_bonds_opened": ["W–W from 2.80 to 4.27 Å"], "largest_move_of_a_sheet_atom_A": 0.73, "cell_moment_muB": {"r²SCAN+rVV10": 2.0, "HSE06+rVV10": 2.0, "rev-vdW-DF2": 0.0, "RPBE": 0.0}, "highest_filled_and_lowest_empty_level_from_the_upper_vacuum_eV": {"r²SCAN+rVV10": [-5.03, -4.86], "HSE06+rVV10": [-5.3, -4.74]}, "energy_of_bending_the_sheet_alone_eV": 3.56}, "path": {"about": "From above to below, in r²SCAN+rVV10, without the finer mesh. Energies count from the landing from above, and the images' include the smearing's entropy.", "steps": [{"minimum_eV": 0.0, "height_A": 2.18, "nearest_neighbours_A": {"W": [2.71, 2.77, 2.79]}}, {"hop": "climbed", "top_eV": 2.44, "images_height_A": [2.18, 2.15, 1.67, 1.14, 0.41, -0.0], "images_eV": [0.0, 0.01, 0.8, 1.4, 2.44, 2.04], "images_cell_moment_muB": [4.0, 4.0, 4.0, 0.0, 2.0, 0.0]}, {"minimum_eV": 2.04, "height_A": -0.0, "nearest_neighbours_A": {"W": [2.14, 2.14, 2.67, 2.73]}}, {"hop": "a copy of another by symmetry", "top_eV": 2.44, "images_height_A": [0.0, -0.41, -1.14, -1.67, -2.15, -2.18], "images_eV": [2.04, 2.44, 1.4, 0.8, 0.01, 0.0], "images_cell_moment_muB": [0.0, 2.0, 0.0, 4.0, 4.0, 4.0]}, {"minimum_eV": 0.0, "height_A": -2.18, "nearest_neighbours_A": {"W": [2.71, 2.77, 2.79]}}], "crosses_this_far_from_the_axis_A": 1.1}, "structures": {"about": "Cartesian positions in Å, from r²SCAN+rVV10, of the guest and of 24 of the sheet's atoms about its way.", "cell": [[14.846, 8.572, 0.0], [-14.846, 8.572, 0.0], [0.0, 0.0, 17.0]], "empty": ["W 3.25 -1.87 0.00", "Se 4.92 -2.84 1.66", "Se 4.92 -2.84 -1.66", "W 1.40 0.81 0.00", "Se 3.16 0.02 1.65", "Se 3.16 0.02 -1.65", "W 4.89 0.95 0.00", "W -1.40 0.81 0.00", "Se -1.59 2.73 1.65", "Se -1.59 2.73 -1.65", "W 0.00 3.75 0.00", "Se 1.59 2.73 1.65", "Se 1.59 2.73 -1.65", "W 3.27 3.76 0.00", "W -1.62 -4.71 0.00", "W -3.25 -1.87 0.00", "Se -1.56 -2.74 1.65", "Se -1.56 -2.74 -1.65", "W 1.62 -4.71 0.00", "W 0.00 -1.62 0.00", "Se 1.56 -2.74 1.65", "Se 1.56 -2.74 -1.65", "Se -3.16 0.02 1.65", "Se -3.16 0.02 -1.65"], "landing_from_above": ["Cr 0.17 0.06 2.17", "W 3.26 -1.87 0.00", "Se 4.92 -2.84 1.66", "Se 4.92 -2.84 -1.66", "W 1.50 0.88 -0.04", "Se 3.19 0.03 1.65", "Se 3.22 0.00 -1.68", "W 4.91 0.96 -0.01", "W -1.45 0.75 0.01", "Se -1.57 2.71 1.65", "Se -1.58 2.72 -1.65", "W 0.02 3.76 0.00", "Se 1.62 2.76 1.65", "Se 1.62 2.80 -1.68", "W 3.29 3.78 -0.01", "W -1.64 -4.72 0.00", "W -3.28 -1.90 0.00", "Se -1.61 -2.77 1.67", "Se -1.60 -2.77 -1.66", "W 1.62 -4.70 0.00", "W -0.09 -1.65 0.01", "Se 1.56 -2.72 1.65", "Se 1.57 -2.73 -1.65", "Se -3.19 -0.01 1.67", "Se -3.19 0.00 -1.66"], "top_of_the_path": ["Cr 0.92 -0.53 0.42", "W 3.30 -1.91 0.03", "Se 4.93 -2.85 1.70", "Se 4.91 -2.84 -1.68", "W 1.77 1.44 0.00", "Se 3.17 0.09 1.70", "Se 3.18 0.06 -1.62", "W 4.91 0.98 0.00", "W -1.35 0.78 0.02", "Se -1.51 2.71 1.64", "Se -1.51 2.70 -1.62", "W 0.08 3.84 0.00", "Se 1.71 3.09 1.80", "Se 1.69 3.07 -1.82", "W 3.32 3.94 -0.01", "W -1.75 -4.85 -0.01", "W -3.28 -1.99 0.00", "Se -1.82 -3.03 1.80", "Se -1.81 -3.00 -1.82", "W 1.61 -4.74 0.00", "W -0.36 -2.25 0.00", "Se 1.51 -2.79 1.70", "Se 1.54 -2.79 -1.62", "Se -3.10 -0.05 1.64", "Se -3.10 -0.04 -1.62"]}, "notes_on_the_results": {"doubts": ["The top is a crossing of two electronic states, and not a smooth saddle. Other functionals would put that crossing elsewhere, so their single points there are probably too low."]}, "run_times": ["relaxation with r²SCAN+rVV10 in our DFT code (3 atoms): 8 s on 8 vCPUs (AMD EPYC).", "starting structures, relaxed by the learned potential PET-MAD-S 1.6 (79 atoms): 44 s on 4 vCPUs (AMD EPYC).", "r²SCAN+rVV10 relaxations in our DFT code, with searches for lower electronic states, 20 runs (79 to 80 atoms): 139 to 1,520 s each on 16 vCPUs (AMD EPYC, Intel Xeon).", "a search for resting places and paths, by the learned potential PET-MAD-S 1.6 (80 atoms): 1,903 s on 8 vCPUs (AMD EPYC).", "r²SCAN+rVV10 climbing elastic band in our DFT code, with a search for lower electronic states at its top (80 atoms): 5,789 s on 16 vCPUs (AMD EPYC).", "single points in our DFT code, with searches for lower electronic states, by r²SCAN+rVV10, rev-vdW-DF2, RPBE, 5 runs (1 to 80 atoms): 35 to 1,686 s each on 16 vCPUs (AMD EPYC, AMD EPYC 9755, Intel Xeon).", "HSE06+rVV10 single point in our DFT code, started from r²SCAN+rVV10's, with searches for lower electronic states, 4 runs (1 to 80 atoms): 17 to 49 s each on one H200.", "single points in our DFT code, with searches for lower electronic states, by r²SCAN+rVV10 (79 atoms): 585 s on 16 vCPUs (AMD EPYC).", "r²SCAN+rVV10 relaxation of the solid metal in our DFT code (2 atoms): 10 s on 8 vCPUs (AMD EPYC)."]}